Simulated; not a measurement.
{"formula": "C3H3N3O2", "space_group": "P2_1/c", "property": "phonon spectrum", "method": {"name": "harmonic phonons by finite displacements in r²SCAN+rVV10", "program": "The DFT code for the forces and phonopy 4.13 for the interpolation, with our own scripts for the force constants and sums", "known_error": "In our tests of r²SCAN on insulators without moments, the highest optical frequency at Γ, without any longitudinal shift, was typically 1.3% from the measured one (91 crystals) and the entropy at 298 K 1.2% (62), with nine in ten within about 6 and 4%, but one soft polar mode was 30% too low."}, "notes": ["The force constants are from frozen waves at 8 distinct wavevectors, on a superlattice that is at least 13 Å across.", "The LO–TO splitting is from Born charges and ε∞ found by perturbation theory with r²SCAN.", "The optical frequencies at Γ are without the shift of the longitudinal modes.", "The sums over the modes are given whether or not the crystal survives to each temperature, and leave out anharmonicity and thermal expansion.", "The low modes, which move whole molecules or free atoms against one another, weren't tested against measurement.", "An instability between the calculated wavevectors could be missed, as could a weak one to a uniform strain.", "The Debye temperature is that of a Debye spectrum with the same mean frequency, and can lie far from the usual one, which rests on the sound waves.", "The dispersion's lines are in the reciprocal axes of the conventional cell, and run from Γ up to the wave that doubles the primitive cell. A point with * is interpolated, which is least sure for the lowest branches, and can make a real mode imaginary. At ζ = 0 the longitudinal modes have their shift for that direction. Only the lowest and the highest modes are listed, and … stands for the rest.", "Wavevectors q are in the reciprocal axes of the conventional cell.", "The remaining notes are on the crystal's structure and ground state.", "In a crystal of molecules, the gap in r²SCAN+rVV10 was typically 35 to 45% narrower than by G₀W₀ in our tests."], "caution": "Some of these results are doubtful; see the notes after them.", "structure": {"cell": {"a": 6.812, "b": 9.838, "c": 6.914, "beta": 116.66}, "sites": [["C", "4e", 0.0452, 0.0974, 0.3015], ["C", "4e", 0.2439, 0.6653, 0.4658], ["C", "4e", 0.253, 0.5252, 0.4773], ["H", "4e", 0.0186, 0.1165, 0.7636], ["H", "4e", 0.2005, 0.0923, 0.4444], ["H", "4e", 0.37, 0.0433, 0.0941], ["O", "4e", 0.3653, 0.6197, 0.0726], ["O", "4e", 0.4345, 0.2115, 0.7386], ["N", "4e", 0.0586, 0.7095, 0.293], ["N", "4e", 0.0679, 0.0155, 0.8049], ["N", "4e", 0.4004, 0.7423, 0.1077]], "relaxed_in": "r²SCAN+rVV10", "starting_structure": "a measured one from the Crystallography Open Database"}, "values": {"has_imaginary_modes": null, "highest_frequency_cm-1": 3280, "optical_frequencies_at_gamma_cm-1": [41, 48, 50, 74, 86, 89, 94, 98, 102, 102, 106, 107, 113, 115, 118, 124, 129, 132, 142, 147, 172, 180, 193, 194, 212, 244, 247, 251, 253, 254, 260, 272, 275, 462, 463, 468, 468, 557, 557, 567, 567, 626, 628, 637, 639, 667, 669, 669, 670, 771, 773, 775, 775, 827, 827, 836, 838, 868, 870, 871, 872, 884, 888, 898, 899, 924, 924, 946, 947, 1006, 1008, 1009, 1009, 1015, 1020, 1025, 1028, 1101, 1102, 1104, 1105, 1160, 1160, 1169, 1173, 1261, 1263, 1272, 1273, 1277, 1280, 1281, 1282, 1350, 1361, 1368, 1368, 1395, 1397, 1408, 1415, 1444, 1450, 1455, 1457, 1491, 1501, 1514, 1520, 1528, 1529, 1532, 1554, 1574, 1575, 1586, 1587, 2883, 2885, 2956, 2960, 3246, 3247, 3248, 3249, 3278, 3278, 3278, 3278], "highest_longitudinal_frequency_at_gamma_cm-1": 3280, "frequencies_at_zone_boundary_cm-1": {"q = (0, 1/2, 0)": [23, 23, 57, 57, 67, 67, 86, 86, 94, 94, 101, 101, 106, 106, 113, 113, 126, 126, 131, 131, 137, 137, 149, 149, 162, 162, 204, 204, 250, 250, 253, 253, 262, 262, 264, 264, 465, 465, 466, 466, 562, 562, 562, 562, 627, 627, 638, 638, 668, 668, 669, 669, 773, 773, 774, 774, 831, 831, 833, 833, 869, 869, 872, 872, 886, 886, 898, 898, 936, 936, 937, 937, 1007, 1007, 1014, 1014, 1020, 1020, 1024, 1024, 1103, 1103, 1104, 1104, 1164, 1164, 1167, 1167, 1267, 1267, 1269, 1269, 1279, 1279, 1282, 1282, 1357, 1357, 1368, 1368, 1404, 1404, 1413, 1413, 1450, 1450, 1453, 1453, 1504, 1504, 1515, 1515, 1531, 1531, 1546, 1546, 1581, 1581, 1583, 1583, 2918, 2918, 2966, 2966, 3248, 3248, 3249, 3249, 3277, 3277, 3278, 3278], "q = (1/2, 0, 1/2)": [32, 32, 34, 34, 78, 78, 88, 88, 97, 97, 100, 100, 101, 101, 108, 108, 111, 111, 119, 119, 133, 133, 168, 168, 184, 184, 191, 191, 245, 245, 252, 252, 261, 261, 273, 273, 462, 462, 468, 468, 557, 557, 567, 567, 632, 632, 635, 635, 670, 670, 671, 671, 772, 772, 776, 776, 827, 827, 837, 837, 868, 868, 873, 873, 893, 893, 897, 897, 924, 924, 947, 947, 1006, 1006, 1008, 1008, 1020, 1020, 1031, 1031, 1101, 1101, 1104, 1104, 1160, 1160, 1171, 1171, 1262, 1262, 1272, 1272, 1277, 1277, 1283, 1283, 1358, 1358, 1364, 1364, 1396, 1396, 1410, 1410, 1447, 1447, 1456, 1456, 1497, 1497, 1520, 1520, 1529, 1529, 1539, 1539, 1575, 1575, 1587, 1587, 2883, 2883, 2957, 2957, 3246, 3246, 3249, 3249, 3277, 3277, 3278, 3278], "q = (1/2, 0, 0)": [52, 53, 65, 68, 77, 79, 83, 86, 89, 92, 95, 96, 98, 100, 100, 109, 110, 116, 126, 130, 132, 143, 164, 166, 170, 172, 179, 196, 240, 247, 248, 253, 262, 264, 273, 274, 464, 464, 469, 469, 558, 558, 567, 569, 628, 633, 635, 635, 668, 668, 670, 671, 771, 773, 774, 775, 831, 831, 832, 832, 867, 868, 878, 878, 886, 888, 895, 896, 924, 925, 944, 947, 1005, 1007, 1009, 1009, 1016, 1021, 1025, 1030, 1098, 1101, 1102, 1103, 1162, 1164, 1176, 1185, 1261, 1262, 1271, 1272, 1276, 1280, 1281, 1286, 1355, 1362, 1363, 1366, 1402, 1406, 1407, 1408, 1447, 1452, 1455, 1456, 1502, 1506, 1507, 1511, 1531, 1533, 1535, 1540, 1579, 1584, 1585, 1586, 2883, 2885, 2955, 2964, 3246, 3248, 3248, 3249, 3278, 3279, 3279, 3279], "q = (1/2, 1/2, 0)": [53, 53, 64, 64, 68, 68, 75, 75, 96, 96, 99, 99, 102, 102, 113, 113, 127, 127, 132, 132, 141, 141, 145, 145, 176, 176, 184, 184, 249, 249, 258, 258, 262, 262, 263, 263, 465, 465, 466, 466, 562, 562, 564, 564, 631, 631, 634, 634, 668, 668, 671, 671, 772, 772, 775, 775, 831, 831, 832, 832, 868, 868, 878, 878, 887, 887, 896, 896, 934, 934, 937, 937, 1006, 1006, 1008, 1008, 1020, 1020, 1025, 1025, 1100, 1100, 1103, 1103, 1168, 1168, 1175, 1175, 1267, 1267, 1268, 1268, 1278, 1278, 1285, 1285, 1358, 1358, 1364, 1364, 1404, 1404, 1405, 1405, 1449, 1449, 1458, 1458, 1501, 1501, 1512, 1512, 1532, 1532, 1536, 1536, 1583, 1583, 1585, 1585, 2920, 2920, 2933, 2933, 3247, 3247, 3248, 3248, 3278, 3278, 3279, 3279], "q = (0, 0, 1/2)": [54, 54, 64, 64, 77, 77, 84, 84, 93, 93, 98, 98, 102, 102, 111, 111, 113, 113, 118, 118, 132, 132, 153, 153, 170, 170, 208, 208, 246, 246, 250, 250, 259, 259, 274, 274, 464, 464, 469, 469, 558, 558, 568, 568, 626, 626, 638, 638, 669, 669, 670, 670, 772, 772, 775, 775, 831, 831, 833, 833, 871, 871, 873, 873, 890, 890, 892, 892, 925, 925, 945, 945, 1006, 1006, 1010, 1010, 1019, 1019, 1028, 1028, 1099, 1099, 1102, 1102, 1163, 1163, 1182, 1182, 1261, 1261, 1271, 1271, 1280, 1280, 1284, 1284, 1356, 1356, 1368, 1368, 1406, 1406, 1408, 1408, 1451, 1451, 1454, 1454, 1502, 1502, 1510, 1510, 1531, 1531, 1538, 1538, 1582, 1582, 1585, 1585, 2884, 2884, 2960, 2960, 3246, 3246, 3249, 3249, 3278, 3278, 3279, 3279], "q = (1/2, 1/2, 1/2)": [59, 59, 66, 66, 79, 79, 86, 86, 98, 98, 99, 99, 104, 104, 105, 105, 121, 121, 130, 130, 139, 139, 139, 139, 179, 179, 180, 180, 246, 246, 259, 259, 263, 263, 263, 263, 465, 465, 465, 465, 562, 562, 562, 562, 632, 632, 635, 635, 670, 670, 670, 670, 773, 773, 775, 775, 831, 831, 832, 832, 869, 869, 873, 873, 894, 894, 895, 895, 936, 936, 936, 936, 1008, 1008, 1009, 1009, 1025, 1025, 1027, 1027, 1102, 1102, 1103, 1103, 1164, 1164, 1168, 1168, 1267, 1267, 1268, 1268, 1277, 1277, 1283, 1283, 1360, 1360, 1362, 1362, 1404, 1404, 1406, 1406, 1449, 1449, 1452, 1452, 1506, 1506, 1514, 1514, 1532, 1532, 1535, 1535, 1579, 1579, 1584, 1584, 2928, 2928, 2928, 2928, 3247, 3247, 3249, 3249, 3278, 3278, 3278, 3278], "q = (0, 1/2, 1/2)": [59, 59, 59, 59, 69, 69, 72, 72, 99, 99, 103, 103, 104, 104, 113, 113, 117, 117, 128, 128, 142, 142, 143, 143, 162, 162, 207, 207, 248, 248, 255, 255, 262, 262, 263, 263, 465, 465, 466, 466, 563, 563, 563, 563, 626, 626, 638, 638, 670, 670, 670, 670, 773, 773, 774, 774, 831, 831, 833, 833, 871, 871, 873, 873, 890, 890, 892, 892, 935, 935, 936, 936, 1007, 1007, 1008, 1008, 1022, 1022, 1025, 1025, 1100, 1100, 1102, 1102, 1170, 1170, 1173, 1173, 1267, 1267, 1268, 1268, 1280, 1280, 1286, 1286, 1358, 1358, 1366, 1366, 1403, 1403, 1406, 1406, 1453, 1453, 1454, 1454, 1500, 1500, 1512, 1512, 1533, 1533, 1535, 1535, 1583, 1583, 1584, 1584, 2922, 2922, 2930, 2930, 3247, 3247, 3249, 3249, 3278, 3278, 3279, 3279]}, "dispersion_cm-1": {"(ζ, 0, 0)": {"ζ = 0": [0, 0, 0, 41, 48, 50, 74, 88, 89, 94, 98, 102, 106, 106, 107, 113, 115, 118, "…", 3250, 3278, 3278, 3278, 3279], "ζ = 1/4*": [29, 44, 52, 57, 59, 64, 84, 84, 89, 91, 95, 97, 98, 105, 110, "…", 3249, 3249, 3278, 3278, 3278, 3279], "ζ = 1/2": [52, 53, 65, 68, 77, 79, 83, 86, 89, 92, 95, 96, 98, 100, 101, "…", 3249, 3278, 3279, 3279, 3279]}, "(0, ζ, 0)": {"ζ = 0": [0, 0, 0, 41, 48, 50, 74, 86, 89, 94, 99, 102, 103, 106, 107, 115, 115, "…", 3249, 3249, 3278, 3278, 3278, 3278], "ζ = 1/4*": [11, 32, 37, 51, 54, 67, 80, 87, 90, 93, 96, 102, 103, 107, 107, "…", 3249, 3277, 3278, 3278, 3278], "ζ = 1/2": [23, 23, 57, 57, 67, 67, 87, 87, 94, 94, 101, 101, 106, 106, 113, 113, 126, 126, 131, 131, 137, 137, 149, 149, 162, 162, 204, 204, 250, 250, "…", 2966, 2966, 3248, 3248, 3249, 3249, 3277, 3277, 3278, 3278]}, "(0, 0, ζ)": {"ζ = 0": [0, 0, 0, 41, 48, 50, 74, 88, 89, 94, 98, 102, 106, 107, 110, 113, 115, "…", 3250, 3278, 3278, 3278, 3279], "ζ = 1/4*": [27, 43, 51, 56, 63, 64, 81, 84, 89, 93, 97, 97, 98, 105, 113, "…", 3249, 3278, 3278, 3278, 3279], "ζ = 1/2": [54, 54, 64, 64, 77, 77, 84, 84, 93, 93, 98, 98, 102, 102, 111, 111, 113, 113, 118, 118, 132, 132, 153, 153, 170, 170, 208, 208, 246, 246, "…", 2960, 2960, 3246, 3246, 3249, 3249, 3278, 3278, 3279, 3279]}}, "density_of_states": {"bin_width_cm-1": 200, "percent_of_modes": [21, 7, 6, 9, 12, 12, 9, 15, 0, 0, 0, 0, 0, 0, 3, 0, 6]}, "mean_frequency_cm-1": 1002, "mean_frequency_by_element_cm-1": {"C": 890, "H": 1669, "O": 462, "N": 809}, "debye_temperature_of_the_mean_frequency_K": 1923, "widest_gap_cm-1": 1295, "branch_groups": [{"branches": 28, "range_cm-1": [0, 212], "kinetic_energy_percent": {"O": 40, "N": 31, "C": 25}}, {"branches": 8, "range_cm-1": [240, 275], "kinetic_energy_percent": {"C": 40, "O": 28, "N": 25}}, {"branches": 4, "range_cm-1": [462, 469], "kinetic_energy_percent": {"O": 51, "N": 28, "C": 19}}, {"branches": 4, "range_cm-1": [557, 569], "kinetic_energy_percent": {"O": 46, "N": 29, "C": 20}}, {"branches": 4, "range_cm-1": [626, 639], "kinetic_energy_percent": {"C": 46, "N": 35, "H": 17}}, {"branches": 4, "range_cm-1": [667, 673], "kinetic_energy_percent": {"N": 53, "C": 31, "H": 14}}, {"branches": 4, "range_cm-1": [771, 778], "kinetic_energy_percent": {"N": 62, "C": 22, "O": 11}}, {"branches": 4, "range_cm-1": [827, 838], "kinetic_energy_percent": {"O": 61, "N": 26, "C": 11}}, {"branches": 4, "range_cm-1": [867, 878], "kinetic_energy_percent": {"H": 71, "C": 26}}, {"branches": 4, "range_cm-1": [884, 899], "kinetic_energy_percent": {"H": 73, "C": 25}}, {"branches": 4, "range_cm-1": [924, 948], "kinetic_energy_percent": {"N": 51, "C": 32, "H": 16}}, {"branches": 8, "range_cm-1": [1005, 1037], "kinetic_energy_percent": {"H": 53, "N": 27, "C": 16}}, {"branches": 4, "range_cm-1": [1098, 1105], "kinetic_energy_percent": {"H": 51, "C": 40}}, {"branches": 4, "range_cm-1": [1160, 1185], "kinetic_energy_percent": {"H": 55, "N": 26, "C": 19}}, {"branches": 8, "range_cm-1": [1261, 1287], "kinetic_energy_percent": {"C": 34, "H": 31, "N": 21, "O": 14}}, {"branches": 4, "range_cm-1": [1350, 1369], "kinetic_energy_percent": {"C": 52, "N": 39}}, {"branches": 4, "range_cm-1": [1395, 1418], "kinetic_energy_percent": {"N": 47, "C": 28, "O": 13, "H": 12}}, {"branches": 4, "range_cm-1": [1444, 1462], "kinetic_energy_percent": {"C": 47, "N": 25, "H": 21}}, {"branches": 8, "range_cm-1": [1491, 1554], "kinetic_energy_percent": {"N": 38, "C": 36, "O": 13, "H": 13}}, {"branches": 4, "range_cm-1": [1574, 1588], "kinetic_energy_percent": {"H": 40, "C": 34, "N": 25}}, {"branches": 4, "range_cm-1": [2883, 2971], "kinetic_energy_percent": {"H": 90}}, {"branches": 4, "range_cm-1": [3246, 3250], "kinetic_energy_percent": {"H": 91}}, {"branches": 4, "range_cm-1": [3277, 3280], "kinetic_energy_percent": {"H": 91}}], "zero_point_energy_meV_per_atom": 186.4, "vibrational_free_energy_meV_per_atom": {"50 K": 186, "100 K": 185, "200 K": 178, "298 K": 168, "600 K": 117, "1000 K": 11}, "vibrational_entropy_J_per_K_mol_atoms": {"50 K": 1.4, "100 K": 4.0, "200 K": 8.2, "298 K": 11.6, "600 K": 20.7, "1000 K": 30.1}, "isochoric_heat_capacity_J_per_K_mol_atoms": {"50 K": 2.6, "100 K": 4.8, "200 K": 7.4, "298 K": 10.0, "600 K": 16.3, "1000 K": 20.3}, "isochoric_specific_heat_at_298_K_J_per_g_K": 0.969, "mean_on_site_force_constant_N_per_m": {"C": 833, "H": 227, "O": 394, "N": 795}, "rms_displacement_along_one_axis_at_298_K_Å": null, "rms_displacement_along_one_axis_at_0_K_Å": null, "rms_displacement_by_axis_at_298_K_Å": null}, "ground_state": {"method": "r²SCAN+rVV10", "program": "dft", "energy_above_hull_meV_per_atom": 448, "magnetic_order": "none"}, "notes_on_the_results": {"notes": ["The mode of 23 cm⁻¹ at q = (0, 1/2, 0) is within the calculation's noise of zero, and so might be imaginary.", "The zone's boundary is listed only where a wave doubles the cell. The softest mode there has 37% of its kinetic energy on N, 33% on O and 28% on C. O moves furthest.", "A mode at Γ or on the zone's boundary is too soft, beside the calculation's noise, to be sure of its frequency or that it's real, so the displacements are unsettled and may be far off, and the sums at 50 to 200 K are less sure than the rest.", "The remaining notes are on the crystal's structure and ground state.", "Its volume ends 6% smaller than in the measured structure from which it began. The calculation leaves out thermal and zero-point expansion.", "Another structure of this formula, in space group P2_1/c too, made of separate C₃H₃O₂N₃ molecules whose atoms are bonded differently, lies 78 meV per atom below the crystal."]}, "run_times": {"this_property": ["r²SCAN+rVV10 single point, 298 runs: from 9 s (44 atoms, 4×4×4 k-mesh) to 64 s (88 atoms, 32 k-points) on 16 vCPUs, summing to 2.4 h.", "r²SCAN DFPT permittivity and Born charges with their ground state (44 atoms, 48 k-points, further k-points of its own for the field's response): 36 s on 16 vCPUs (Intel Xeon).", "phonopy, phonon spectrum and thermal properties from given force constants (44 atoms): 15 s on 4 vCPUs (AMD EPYC).", "phonopy, phonon density of states from given force constants (44 atoms): 7 s on 4 vCPUs (AMD EPYC).", "phonopy, phonon dispersion from given force constants (44 atoms): 3 s on 4 vCPUs (AMD EPYC).", "Together these used 38 vCPU-hours."]}}